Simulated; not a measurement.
{"material": "amorphous HfSiO₄ on 4H-SiC", "family": "amorphous insulators on GaN and silicon carbide", "design": {"channel": "4H-SiC", "host": "Hf", "guest": "Si", "share": 0.5, "nitrogen": 0}, "what": "band alignment of amorphous HfSiO₄ on 4H-SiC(0001)", "method": "The line-up is the mean of 10 stacks in r²SCAN, and the insulator's edges are the median of 6 vibrating cells in dielectric-dependent PBE0. All were quenched with the learned potential PET-MAD. The channel's edges are HSE06's, with spin–orbit coupling. The code is our DFT code, but for the channel's lattice and spin–orbit shift and the permittivity, which are VASP's. The interfaces are abrupt, with no interlayer. A stack has a gap if r²SCAN gives it over 0.3 eV at its one k-point. The others are averaged in, and the barriers are unsound if they are the majority. The optical permittivity is from r²SCAN in VASP.", "check_against_measurements": {"summary": "Barriers for holes were compared with 18 photoemission values from three groups, mostly of simple oxides on GaN. A change of insulator within one group's values was 0.63 eV off, against 1.03 eV for predicting no change, but among the metal oxides alone it was hardly better than predicting no change. Barriers for electrons failed the same check (1.6 eV off, no better than no change), and oxynitrides, the interface's own dipole and the other properties are unchecked.", "properties": {"barrier for holes": {"bar": "missed, with an error in a change of 0.63 eV, where 0.5 was allowed and predicting no change gives 1.03", "least_change_taken_as_resolved": "0.65 eV"}}, "failed": {"barrier for electrons": "an error in a change of 1.63 eV, against a bar of 0.50 and 1.60 for predicting no change"}}, "known_limit": "Against 12 measured cases on GaN and SiC, ten of this method's conduction edges were within about 0.8 eV, as often high as low. MgO's was about 3 eV too low, and that of an oxide of Al and Ti 1.5 eV too high. So a change in the barrier for electrons between insulators was no better than predicting none.", "caveats": ["By our own rule, a cell is partly crystallised if its cations' strongest Bragg peak is over half a perfect crystal's. Glassy ones have 0.15 to 0.4 of it, and some lie between.", "The hybrid's gaps of these glasses can miss those of real films by about 2 eV either way. Silica's is 9.9 eV against a measured 8.9 (Afanas'ev and Stesmans, 2000), and MgO's barriers on GaN are 2.3 eV for holes and 0.1 for electrons, against a measured 1.2 and 2.8 (Supardan and colleagues, 2019)."], "against_photoemission": "This very pair wasn't compared. In the check's Al₂Hf₂O₇ on 4H-SiC, the insulator's conduction edge over the channel's valence edge is 0.24 eV below one group's measured value, and the barrier for holes is 1.01 eV above one group's measured value. In the check's HfO₂ on 4H-SiC, the insulator's conduction edge over the channel's valence edge is 0.23 eV above one group's measured value, and the barrier for holes is 0.57 eV above one group's measured value. In the check's SiO₂ on 4H-SiC, the insulator's conduction edge over the channel's valence edge is 0.13 eV above one group's measured value, and the barrier for holes is 0.88 eV above one group's measured value. This design may miss by another amount.", "percent_of_stacks_with_a_gap": 100.0, "channel_gap_ev": 3.137, "values": {"electron_barrier_ev": 1.561, "hole_barrier_ev": 2.862, "insulator_gap_ev": 7.56, "density_g_cm3": 5.17, "optical_permittivity": 2.932}, "standard_errors_of_sampling": {"electron_barrier_ev": 0.182, "hole_barrier_ev": 0.133, "insulator_gap_ev": 0.157, "density_g_cm3": 0.079, "optical_permittivity": 0.036}, "partly_crystallised_but_counted_with_the_rest": {"stacks": "0 of 10", "cells_of_the_glass": "0 of 6"}, "definitions": "The barrier for holes is the channel's valence edge less the insulator's, and that for electrons is the insulator's conduction edge less the channel's. By our own rule, the glass's valence edge passes over one filled level for every 20 anions, which in oxides usually puts it 0.2 to 0.7 eV under the highest, and with nitrogen can put it further. Its conduction edge passes over up to as many empty levels that are spread over fewer than ten atoms.", "run_times": ["r²SCAN and HSE06 on the channel's crystal in our DFT code (8 atoms): 8 s on 16 vCPUs (Intel Xeon).", "melt, quench and vibrations of the glass with PET-MAD, 6 runs (108 atoms): 848 to 2,033 s each on 4 vCPUs (AMD EPYC, Intel Xeon).", "r²SCAN relaxation of the glass in our DFT code, 6 runs (108 atoms): 125 to 521 s each on 16 vCPUs (AMD EPYC, Intel Xeon).", "levels of the glass in our DFT code, once with HSE06 and twice with dielectric-dependent PBE0, 6 runs (108 atoms): 339 to 556 s each on 16 vCPUs (AMD EPYC).", "melt and quench of the insulator on the channel with PET-MAD, 10 runs (282 atoms): 661 to 1,639 s each on 16 vCPUs (AMD EPYC, Intel Xeon).", "r²SCAN relaxation of the stack in our DFT code, 10 runs (378 atoms): 172 to 456 s each on 16 vCPUs (AMD EPYC, Intel Xeon)."]}